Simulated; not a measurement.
{"formula": "CoPS3", "space_group": "C2/m", "property": "sound speeds, the Debye temperature, and rough estimates of the thermal conductivity", "method": {"name": "Christoffel's equation for sound, starting from the crystal as relaxed in PBE", "program": "dft", "in_general": "The elastic constants, from strained cells in the ground state's own method, give the speeds and the Debye temperature. Cahill's model gives the conductivity of a glass, and Slack's formula a rough one for the crystal, with no scattering calculated and the anharmonicity guessed from Poisson's ratio. In our test on 51 measured crystals, with r²SCAN's elastic constants, Slack's was typically off by a factor of 2.6, either way. The ground state's own program gives the stresses. Our own scripts fit the elastic constants to them, and apply the published formulas.", "caveats": ["The ground state's runs didn't search the filling of the open d or f shell, so a state of lower energy, perhaps with a gap, may have been missed."]}, "caution": "Some of these results are doubtful; see the notes after them.", "values": {"longitudinal_sound_speed_of_a_polycrystal_in_km/s": null, "shear_sound_speed_of_a_polycrystal_in_km/s": null, "Debye_mean_of_the_sound_speeds_in_km/s": null, "highest_sound_speed_in_any_direction_in_km/s": null, "lowest_sound_speed_in_any_direction_in_km/s": null, "acoustic_impedance_of_a_polycrystal_in_MRayl": null, "Debye_temperature_from_the_elastic_constants_in_K": null, "least_lattice_thermal_conductivity_at_300_K_by_Cahill's_model_in_W/(m_K)": null, "lattice_thermal_conductivity_at_300_K_by_Slack's_formula_in_W/(m_K)": null}, "structure": {"cell": {"a": 5.784, "b": 10.01, "c": 7.501, "beta": 106.64}, "sites": [["Co", "4g", 0, 0.1666, 0], ["P", "4i", 0.4433, 0, 0.8479], ["S", "4i", 0.2166, 0, 0.1977], ["S", "8j", 0.2479, 0.1783, 0.8023]], "relaxed_in": "PBE", "starting_structure": "a calculated one from the Materials Project"}, "notes_on_the_results": {"notes": ["Sound, from the elastic constants by the DFT code's PBE: there are no speeds to give.", "Elastic constants in GPa (atoms relaxed under strains of about 2%, x along a and y in the plane of a and b, averaged over magnetic domains): C₁₁ = 131, C₁₂ = 35.1, C₁₃ = 0.8, C₂₂ = 131, C₂₃ = 0.7, C₃₃ = 2.0, C₄₄ = 0.2, C₅₅ = 0.6, C₆₆ = 47.2, C₁₅ = 0.1, C₂₅ = 0.0, C₃₅ = 0.2, C₄₆ = −0.1.", "Hill's mean would give a bulk modulus of 19.7 GPa and a shear modulus of 12.7 GPa. Those may be far off, and don't count as results, since the strain ε₄ costs too little to tell whether the crystal is mechanically stable."]}, "run_times": {"this_calculation": ["PBE relaxation in a fixed cell for the elastic constants, 13 runs (20 atoms, 378 k-points, spin-polarised): from 6.3 min (2 steps) to 21 min (7 steps) on 16 vCPUs, summing to 2.4 h."]}}